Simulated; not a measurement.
{"formula": "Tm2Ti2O7", "space_group": "Fd-3m", "property": "point defect", "of": {"defect": "Ti vacancy"}, "method": {"name": "r²SCAN supercell at one k-point, searched from several starting structures in PBEsol, corrected for its size, and set against HSE06's band edges", "program": "VASP 6.6.1, with our DFT code for the band edges and the permittivity, and pydefect 0.10.1 for the correction"}, "notes": ["Charges from +4 to −4 were calculated, in a supercell of 88 atoms whose images lie 10.0 Å apart. There, at one mean-value k-point, away from Γ, VASP relaxed 65 defect structures with PBEsol, and then, with r²SCAN, the best at each charge that the defect held. A relaxation stops, often at its first step in the second functional, once it is predicted to gain under 4 meV more in the first or 8 meV in the second, and that gain is counted. One that runs out of steps may have up to 50 meV left. The size correction (after Kumagai and Oba) uses a static permittivity of over 200.", "Aligned by the mean electrostatic potential, HSE06's valence-band top lies 0.69 eV below r²SCAN's, and its conduction-band bottom 0.55 eV above r²SCAN's, whose gap is 3.17 eV with the supercell's settings. The 4f electrons of Tm are held in the core, so any band edge, level or trapping that they would bring is left out. Unless it is said below, a deep level stays put while those edges move, so its depth changes by that edge's shift.", "At a charge of −2 or above, the vacancy's holes can bond the anions around it in many ways. So further starting structures brought those anions together, or moved one towards the empty site. The most promising new structures, if any, were also relaxed in r²SCAN, and count where it finds them clearly lower. A still lower one isn't ruled out.", "Its structure at a charge of +2 isn't described here, and may differ by bonds that are broken or made. Only the nearest neighbours are listed, so longer bonds may be left out. In such a compound of Ti, HSE06's gap may be too wide as well as too narrow, and the levels' depths err with it. The edges' error also passes into the formation energies of charged states, and of those with a shallow or localised carrier.", "The remaining notes are on the crystal's structure and ground state.", "A real form can lie above another if it is made at high pressure or temperature. DFT can also misrank two forms, as r²SCAN puts rutile above anatase, and hcp Co above bcc.", "Tm is calculated as trivalent, with its 4f electrons held in the core, so their moment and levels are left out. Its PAW file is pslibrary's, regenerated with an added f projector that was set by agreement with VASP.", "Tm's empty 4f level may really lie below the conduction band, and narrow the gap.", "The gap in r²SCAN is usually too narrow, unless a real 4f level lies inside it."], "caution": "Some of these results are doubtful; see the notes after them.", "values": {"host_band_gap_eV": 4.41, "stable_charges": null, "transition_levels": [{"charges": "+4/+3", "above_valence_band_eV": null, "below_conduction_band_eV": null}, {"charges": "+3/+2", "above_valence_band_eV": null, "below_conduction_band_eV": null}, {"charges": "+2/+1", "above_valence_band_eV": null, "below_conduction_band_eV": null}, {"charges": "+1/0", "above_valence_band_eV": 1.51, "below_conduction_band_eV": 2.9}, {"charges": "0/-4", "above_valence_band_eV": 1.71, "below_conduction_band_eV": 2.7}], "formation_energy_with_fermi_level_at_valence_band_top_eV": {"+4": null, "+3": 1.17, "+2": null, "+1": 3.67, "0": 5.18, "-1": 6.93, "-2": null, "-4": null}, "formation_energy_with_fermi_level_in_mid_gap_eV": null, "growth_for_these_energies": {"favours_the_defect": "most", "chemical_potentials_from_elements_at_0_K_eV": {"Ti": -7.86}, "in_equilibrium_with": ["O₂ gas at 1000 K and 1 bar", "solid Tm₂TiO₅ from the Materials Project"]}, "opposite_growth": {"chemical_potentials_from_elements_at_0_K_eV": {"Ti": -3.25}, "in_equilibrium_with": ["solid Tm₂TiO₅ from the Materials Project", "solid Tm₃Ti₄O₁₂ (structure by analogy)"], "adds_to_formation_energy_eV": 4.61}, "unpaired_electrons": {"+4": 0, "+3": 1, "+2": 0, "+1": 1, "0": 0, "-4": null}}, "structure": {"origin_choice": 2, "cell": {"a": 9.996}, "sites": [["Tm", "16c", 0, 0, 0], ["Ti", "16d", 0.5, 0.5, 0.5], ["O", "8a", 0.125, 0.125, 0.125], ["O", "48f", 0.4176, 0.125, 0.125]], "relaxed_in": "r²SCAN", "starting_structure": "a calculated one from the Materials Project"}, "ground_state": {"method": "r²SCAN", "program": "our DFT code", "energy_above_hull_meV_per_atom": 16, "magnetic_order_without_4f_moments": "none"}, "notes_on_the_results": {"notes": ["The level (0/−4) takes more than one electron at once (negative U), and there the charge −1 lies 0.04 eV higher, −2 lies 0.50 eV higher and −3 lies 0.71 eV higher with its hole self-trapped (and its self-interaction taken out).", "At a charge of −4, its 6 nearest O (at first 1.95 Å away) move about 0.15 Å outwards. At a charge of 0, one O atom nearby moves 1.8 Å, into the empty site, and then has 2 O at 1.44 Å. At a charge of +1, with one unpaired electron and 86% of the atoms' spin on three O, one O atom nearby moves 1.8 Å, into the empty site, and then has 2 O at 1.35 Å. At a charge of +3, with one unpaired electron and 87% of the atoms' spin on two O, one O atom nearby moves 1.7 Å, into the empty site, and then has 2 O at 1.44 Å, while one other O atom moves 1.2 Å, and 5 atoms have between them formed 3 O–O bonds of 1.34 to 1.45 Å. At a charge of +4, one O atom nearby moves 1.5 Å, and then has 1 O at 1.33 Å, while 2 other O atoms move 1.3 to 1.5 Å towards the site, and 5 atoms have between them formed 3 O–O bonds of 1.31 to 1.44 Å.", "At a charge of −2 it or the atoms near it can rearrange, but the best such structure that was found misses being stable by 0.50 eV where it comes nearest: one O atom nearby moves 1.0 Å, and then has 1 O at 1.41 Å, while 2 other O atoms move 0.5 to 0.8 Å.", "At a charge of 0 the defect can capture an electron from the conduction-band bottom, which frees 2.67 eV. Its luminescence isn't settled, since with the atoms held the charge of −1 didn't stay on the defect, so these numbers are only for information. The atoms then move, by 15.0 amu^½ Å in mass-weighted distance, and give 2.49 eV to phonons, so the emission peaks at 0.18 eV. Of that relaxation, 0.12 eV is the correction for the cell's size, mostly for the ions' polarisation beyond it. The motion and its forces are only those within the cell. By the forces that set off that motion, the phonons' mean energy is 13 meV, and so the Huang–Rhys factor is 196. That makes the band 0.42 eV wide at half its height in the cold, and 0.85 eV at 300 K. The two states' parabolas cross 0.00 eV up, which is the classical barrier to capture without light. Any error in HSE06's gap passes into these energies. This capture is at the level (0/−1), 1.75 eV above the valence-band top and 2.67 eV below the conduction-band bottom. That isn't among the levels above, since the state at a charge of −1 misses being stable by 0.04 eV where it comes nearest. In that state, with one unpaired electron and 88% of the atoms' spin on two O, its 6 nearest O (at first 1.95 Å away) move by up to 0.5 Å outwards and 0.3 Å inwards, and two O have formed a bond of 1.31 Å.", "Where this defect's charge is +4, +3 or +1, an atom has left its site, or a carrier lies some way off, so the defect has no clear centre. The size correction's point charge is then put at whichever of several places, among the defect's parts, makes the correction largest. One point charge describes so extended a defect only roughly, so those energies and their levels are less sure.", "The closed shell at a charge of +2 came out unstable beside a stable open one, from whose structure it wasn't started. So a lower form or spin of it may have been missed, and its energy and levels aren't settled. With the Fermi level at the conduction-band bottom, Tm on Ti's site and a distant vacancy of Tm together cost 1.3 eV less, so there this vacancy may turn into such a pair.", "These numbers aren't settled, and are only for information. The charges that came out stable are +4, +3, +1, 0 and −4. With the Fermi level at the valence-band top, the formation energy came out at 3.00 eV at a charge of +2. Counted from the valence-band top, the runs put the level (+3/+1) at 1.25 eV.", "O₂ is taken as no richer than at 1000 K and 1 bar, and all else is at 0 K. With the Fermi level near enough to the conduction-band bottom its energy is below zero, so it would form until it had pushed the Fermi level back.", "Any figure here that rests on the energy at a charge of +2 or −3 may be only rough. The size correction takes the defect for one point charge, which fits at least one of its states there poorly.", "Separate calculations, on this crystal or similar ones, suggest that, at a charge of −2, −3 or −4, the vacancy may have a lower structure than this search found, in which an atom of another element has left its own site for the empty one. So the values that this is estimated to change most aren't given, and others may be off by some tenths of an eV. The other values and notes are for the structures that were found, which may persist behind a barrier that wasn't calculated.", "At one or more charges, the potentials at the distant atoms, on which the correction for the supercell's size is aligned, disagree among themselves. So that correction is unusually uncertain there, and the values that it's likeliest to spoil aren't given.", "The remaining notes are on the crystal's structure and ground state.", "The crystal lies 16 meV per atom above another structure of this formula, one from the Materials Project in space group P2_1."], "on_the_method": {"known_error": "This sort of defect wasn't checked systematically, but donors' levels deeper than 0.1 eV were 0.4 eV from measured ones on average, and anion vacancies' 0.6 eV; formation energies were 0.5 eV off for Schottky and Frenkel pairs, nearly all in halides, and a like calculation of neutral oxygen vacancies was 0.8 eV off."}}, "run_times": {"this_property": ["Our DFT code, r²SCAN single point (22 atoms, 4×4×4 k-mesh): 8 s on 4 vCPUs (AMD EPYC).", "Our DFT code, HSE06 single point with band energies (22 atoms, 3×3×3 k-mesh, bands at 1 k-point): 32 s on 16 vCPUs (AMD EPYC).", "Our DFT code, r²SCAN single point with band energies (22 atoms, 4×4×4 k-mesh, bands at 4 k-points): 5 s on 4 vCPUs (AMD EPYC).", "Our DFT code, r²SCAN DFPT Γ-point phonons, permittivity and Born charges with their ground state (22 atoms, 4×4×4 k-mesh, 6×6×6 k-mesh for the field's response in a reduced basis): 6.0 min on 16 vCPUs (AMD EPYC).", "pydefect, finite-size charge corrections, 73 runs: 2 to 8 s each on 4 vCPUs, summing to 3.0 min.", "Its runs, timed or not, include those on the perfect crystal, and any on an element, but not those behind its hull of competing phases."]}}